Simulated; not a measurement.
{"material": "amorphous Hf₀.₆La₀.₄O₁.₁N₀.₄₇ on GaN", "family": "amorphous insulators on GaN and silicon carbide", "design": {"channel": "GaN", "host": "Hf", "guest": "La", "share": 0.4, "nitrogen": 0.3}, "what": "one periodic stack of amorphous Hf₀.₆La₀.₄O₁.₁N₀.₄₇ and GaN(0001), with two interfaces", "formula": "Ga120Hf24La16H18N142O48", "method": "Quenched from the melt with the learned potential PET-MAD, and partly relaxed in r²SCAN with the channel's inner planes held. The barriers use this stack's line-up, HSE06 edges for the channel, and dielectric-dependent PBE0 edges for the vibrating glass. The channel is two mirrored halves, whose backs are capped with hydrogen and face each other across a gap.", "check_against_measurements": {"summary": "Barriers for holes were compared with 18 photoemission values from three groups, mostly of simple oxides on GaN. A change of insulator within one group's values was 0.63 eV off, against 1.03 eV for predicting no change, but among the metal oxides alone it was hardly better than predicting no change. Barriers for electrons failed the same check (1.6 eV off, no better than no change), and oxynitrides, the interface's own dipole and the other properties are unchecked.", "properties": {"barrier for holes": {"bar": "missed, with an error in a change of 0.63 eV, where 0.5 was allowed and predicting no change gives 1.03", "least_change_taken_as_resolved": "0.65 eV"}}, "failed": {"barrier for electrons": "an error in a change of 1.63 eV, against a bar of 0.50 and 1.60 for predicting no change"}}, "known_limit": "Against 12 measured cases on GaN and SiC, ten of this method's conduction edges were within about 0.8 eV, as often high as low. MgO's was about 3 eV too low, and that of an oxide of Al and Ti 1.5 eV too high. So a change in the barrier for electrons between insulators was no better than predicting none.", "caveats": ["By our own rule, a cell is partly crystallised if its cations' strongest Bragg peak is over half a perfect crystal's. Glassy ones have 0.15 to 0.4 of it, and some lie between.", "The hybrid's gaps of these glasses can miss those of real films by about 2 eV either way. Silica's is 9.9 eV against a measured 8.9 (Afanas'ev and Stesmans, 2000), and MgO's barriers on GaN are 2.3 eV for holes and 0.1 for electrons, against a measured 1.2 and 2.8 (Supardan and colleagues, 2019)."], "against_photoemission": "This very pair wasn't compared. In the check's HfO₂ on GaN, the barrier for holes is 0.31 eV above the median of 2 series of measurements (whose values span 1.3 eV). Nitrogen moves the valence edge, and this design may miss by another amount.", "quench_ps": 13.8, "partly_crystallised": false, "strongest_bragg_peak_of_the_cations": 0.281, "barriers_ev": {"electrons": 1.011, "holes": -0.114}, "r2scan_gap_at_one_k_point_ev": 1.979, "largest_force_left_ev_angstrom": 0.18, "structure_from_learned_potential": {"lattice_angstrom": [[9.567, 5.524, 0.0], [-9.567, 5.524, 0.0], [0.0, 0.0, 46.744]], "sites_fractional": [["Ga", 0.9985, 0.5009, 0.5976], ["Ga", 0.1639, 0.8309, 0.5981], ["Ga", 0.0026, 0.0029, 0.6015], ["Ga", 0.1673, 0.3343, 0.598], ["Ga", 0.329, 0.6656, 0.6013], ["Ga", 0.3325, 0.1698, 0.6021], ["Ga", 0.496, 0.5033, 0.6014], ["Ga", 0.6671, 0.8327, 0.599], ["Ga", 0.4993, 0.9992, 0.592], ["Ga", 0.6638, 0.3384, 0.6015], ["Ga", 0.8332, 0.6677, 0.6], ["Ga", 0.836, 0.1702, 0.6005], ["N", 0.1667, 0.6677, 0.5855], ["N", 0.3322, 0.0013, 0.5867], ["N", 0.1672, 0.166, 0.5859], ["N", 0.333, 0.504, 0.5858], ["N", 0.4995, 0.8323, 0.586], ["N", 0.4969, 0.3348, 0.5869], ["N", 0.6659, 0.6664, 0.5865], ["N", 0.834, 0.0024, 0.5869], ["N", 0.667, 0.1701, 0.5877], ["N", 0.83, 0.4993, 0.586], ["N", 0.9984, 0.8347, 0.5862], ["N", 0.9985, 0.3334, 0.5858], ["Ga", 0.1674, 0.6667, 0.5441], ["Ga", 0.3312, 0.0008, 0.5438], ["Ga", 0.1666, 0.1661, 0.5446], ["Ga", 0.334, 0.5008, 0.5446], ["Ga", 0.4996, 0.8307, 0.5437], ["Ga", 0.4993, 0.3337, 0.5453], ["Ga", 0.6664, 0.6657, 0.5448], ["Ga", 0.8342, 0.0005, 0.5449], ["Ga", 0.6692, 0.1696, 0.5442], ["Ga", 0.8326, 0.5002, 0.5444], ["Ga", 0.9988, 0.8335, 0.5446], ["Ga", 0.0001, 0.3332, 0.5442], ["N", 0.0, 0.5, 0.531], ["N", 0.1667, 0.8333, 0.531], ["N", 0.0, 0.0, 0.531], ["N", 0.1667, 0.3333, 0.531], ["N", 0.3333, 0.6667, 0.531], ["N", 0.3333, 0.1667, 0.531], ["N", 0.5, 0.5, 0.531], ["N", 0.6667, 0.8333, 0.531], ["N", 0.5, 0.0, 0.531], ["N", 0.6667, 0.3333, 0.531], ["N", 0.8333, 0.6667, 0.531], ["N", 0.8333, 0.1667, 0.531], ["Ga", 0.0, 0.5, 0.4891], ["Ga", 0.1667, 0.8333, 0.4891], ["Ga", 0.0, 0.0, 0.4891], ["Ga", 0.1667, 0.3333, 0.4891], ["Ga", 0.3333, 0.6667, 0.4891], ["Ga", 0.3333, 0.1667, 0.4891], ["Ga", 0.5, 0.5, 0.4891], ["Ga", 0.6667, 0.8333, 0.4891], ["Ga", 0.5, 0.0, 0.4891], ["Ga", 0.6667, 0.3333, 0.4891], ["Ga", 0.8333, 0.6667, 0.4891], ["Ga", 0.8333, 0.1667, 0.4891], ["N", 0.1667, 0.6667, 0.4754], ["N", 0.3333, 1.0, 0.4754], ["N", 0.1667, 0.1667, 0.4754], ["N", 0.3333, 0.5, 0.4754], ["N", 0.5, 0.8333, 0.4754], ["N", 0.5, 0.3333, 0.4754], ["N", 0.6667, 0.6667, 0.4754], ["N", 0.8333, 1.0, 0.4754], ["N", 0.6667, 0.1667, 0.4754], ["N", 0.8333, 0.5, 0.4754], ["N", 0.0, 0.8333, 0.4754], ["N", 1.0, 0.3333, 0.4754], ["Ga", 0.1667, 0.6667, 0.4336], ["Ga", 0.3333, 1.0, 0.4336], ["Ga", 0.1667, 0.1667, 0.4336], ["Ga", 0.3333, 0.5, 0.4336], ["Ga", 0.5, 0.8333, 0.4336], ["Ga", 0.5, 0.3333, 0.4336], ["Ga", 0.6667, 0.6667, 0.4336], ["Ga", 0.8333, 1.0, 0.4336], ["Ga", 0.6667, 0.1667, 0.4336], ["Ga", 0.8333, 0.5, 0.4336], ["Ga", 0.0, 0.8333, 0.4336], ["Ga", 1.0, 0.3333, 0.4336], ["N", 0.0, 0.5, 0.4199], ["N", 0.1667, 0.8333, 0.4199], ["N", 0.0, 0.0, 0.4199], ["N", 0.1667, 0.3333, 0.4199], ["N", 0.3333, 0.6667, 0.4199], ["N", 0.3333, 0.1667, 0.4199], ["N", 0.5, 0.5, 0.4199], ["N", 0.6667, 0.8333, 0.4199], ["N", 0.5, 0.0, 0.4199], ["N", 0.6667, 0.3333, 0.4199], ["N", 0.8333, 0.6667, 0.4199], ["N", 0.8333, 0.1667, 0.4199], ["Ga", 0.0, 0.5, 0.378], ["Ga", 0.1667, 0.8333, 0.378], ["Ga", 0.0, 0.0, 0.378], ["Ga", 0.1667, 0.3333, 0.378], ["Ga", 0.3333, 0.6667, 0.378], ["Ga", 0.3333, 0.1667, 0.378], ["Ga", 0.5, 0.5, 0.378], ["Ga", 0.6667, 0.8333, 0.378], ["Ga", 0.5, 0.0, 0.378], ["Ga", 0.6667, 0.3333, 0.378], ["Ga", 0.8333, 0.6667, 0.378], ["Ga", 0.8333, 0.1667, 0.378], ["N", 0.1667, 0.6667, 0.3643], ["N", 0.3333, 1.0, 0.3643], ["N", 0.1667, 0.1667, 0.3643], ["N", 0.3333, 0.5, 0.3643], ["N", 0.5, 0.8333, 0.3643], ["N", 0.5, 0.3333, 0.3643], ["N", 0.6667, 0.6667, 0.3643], ["N", 0.8333, 1.0, 0.3643], ["N", 0.6667, 0.1667, 0.3643], ["N", 0.8333, 0.5, 0.3643], ["N", 0.0, 0.8333, 0.3643], ["N", 1.0, 0.3333, 0.3643], ["H", 0.3333, 1.0, 0.3425], ["H", 0.1667, 0.1667, 0.3425], ["H", 0.3333, 0.5, 0.3425], ["H", 0.5, 0.8333, 0.3425], ["H", 0.6667, 0.6667, 0.3425], ["H", 0.6667, 0.1667, 0.3425], ["H", 0.8333, 0.5, 0.3425], ["H", 0.0, 0.8333, 0.3425], ["H", 1.0, 0.3333, 0.3425], ["Ga", 0.0051, 0.5051, 0.9998], ["Ga", 0.1628, 0.8351, 0.9968], ["Ga", 0.9975, 0.0024, 0.995], ["Ga", 0.1711, 0.336, 0.9988], ["Ga", 0.3348, 0.6737, 0.9996], ["Ga", 0.333, 0.1634, 0.0021], ["Ga", 0.4958, 0.4993, 0.0117], ["Ga", 0.6649, 0.8316, 0.9981], ["Ga", 0.5029, 0.0033, 0.9997], ["Ga", 0.6735, 0.3401, 0.9992], ["Ga", 0.8404, 0.6694, 0.0001], ["Ga", 0.8372, 0.1751, 0.9999], ["N", 0.169, 0.674, 0.0134], ["N", 0.3325, 0.9967, 0.0134], ["N", 0.1658, 0.1664, 0.0129], ["N", 0.3314, 0.5053, 0.015], ["N", 0.5027, 0.8365, 0.0131], ["N", 0.5008, 0.3328, 0.0144], ["N", 0.6681, 0.6667, 0.0138], ["N", 0.8321, 0.0012, 0.0116], ["N", 0.6674, 0.1709, 0.0137], ["N", 0.8375, 0.5034, 0.0143], ["N", 0.0011, 0.8403, 0.0125], ["N", 0.0062, 0.337, 0.0139], ["Ga", 0.1665, 0.6682, 0.055], ["Ga", 0.3326, 0.9977, 0.0553], ["Ga", 0.165, 0.1659, 0.0549], ["Ga", 0.329, 0.5004, 0.0571], ["Ga", 0.5008, 0.834, 0.0551], ["Ga", 0.5006, 0.3301, 0.057], ["Ga", 0.6707, 0.6705, 0.0566], ["Ga", 0.8343, 0.0007, 0.0542], ["Ga", 0.667, 0.1668, 0.0553], ["Ga", 0.8343, 0.5004, 0.0556], ["Ga", 0.0016, 0.8356, 0.0546], ["Ga", 0.0005, 0.3338, 0.0553], ["N", 0.0, 0.5, 0.0693], ["N", 0.1667, 0.8333, 0.0693], ["N", 0.0, 0.0, 0.0693], ["N", 0.1667, 0.3333, 0.0693], ["N", 0.3333, 0.6667, 0.0693], ["N", 0.3333, 0.1667, 0.0693], ["N", 0.5, 0.5, 0.0693], ["N", 0.6667, 0.8333, 0.0693], ["N", 0.5, 0.0, 0.0693], ["N", 0.6667, 0.3333, 0.0693], ["N", 0.8333, 0.6667, 0.0693], ["N", 0.8333, 0.1667, 0.0693], ["Ga", 0.0, 0.5, 0.1111], ["Ga", 0.1667, 0.8333, 0.1111], ["Ga", 0.0, 0.0, 0.1111], ["Ga", 0.1667, 0.3333, 0.1111], ["Ga", 0.3333, 0.6667, 0.1111], ["Ga", 0.3333, 0.1667, 0.1111], ["Ga", 0.5, 0.5, 0.1111], ["Ga", 0.6667, 0.8333, 0.1111], ["Ga", 0.5, 0.0, 0.1111], ["Ga", 0.6667, 0.3333, 0.1111], ["Ga", 0.8333, 0.6667, 0.1111], ["Ga", 0.8333, 0.1667, 0.1111], ["N", 0.1667, 0.6667, 0.1248], ["N", 0.3333, 1.0, 0.1248], ["N", 0.1667, 0.1667, 0.1248], ["N", 0.3333, 0.5, 0.1248], ["N", 0.5, 0.8333, 0.1248], ["N", 0.5, 0.3333, 0.1248], ["N", 0.6667, 0.6667, 0.1248], ["N", 0.8333, 1.0, 0.1248], ["N", 0.6667, 0.1667, 0.1248], ["N", 0.8333, 0.5, 0.1248], ["N", 0.0, 0.8333, 0.1248], ["N", 1.0, 0.3333, 0.1248], ["Ga", 0.1667, 0.6667, 0.1667], ["Ga", 0.3333, 1.0, 0.1667], ["Ga", 0.1667, 0.1667, 0.1667], ["Ga", 0.3333, 0.5, 0.1667], ["Ga", 0.5, 0.8333, 0.1667], ["Ga", 0.5, 0.3333, 0.1667], ["Ga", 0.6667, 0.6667, 0.1667], ["Ga", 0.8333, 1.0, 0.1667], ["Ga", 0.6667, 0.1667, 0.1667], ["Ga", 0.8333, 0.5, 0.1667], ["Ga", 0.0, 0.8333, 0.1667], ["Ga", 1.0, 0.3333, 0.1667], ["N", 0.0, 0.5, 0.1804], ["N", 0.1667, 0.8333, 0.1804], ["N", 0.0, 0.0, 0.1804], ["N", 0.1667, 0.3333, 0.1804], ["N", 0.3333, 0.6667, 0.1804], ["N", 0.3333, 0.1667, 0.1804], ["N", 0.5, 0.5, 0.1804], ["N", 0.6667, 0.8333, 0.1804], ["N", 0.5, 0.0, 0.1804], ["N", 0.6667, 0.3333, 0.1804], ["N", 0.8333, 0.6667, 0.1804], ["N", 0.8333, 0.1667, 0.1804], ["Ga", 0.0, 0.5, 0.2222], ["Ga", 0.1667, 0.8333, 0.2222], ["Ga", 0.0, 0.0, 0.2222], ["Ga", 0.1667, 0.3333, 0.2222], ["Ga", 0.3333, 0.6667, 0.2222], ["Ga", 0.3333, 0.1667, 0.2222], ["Ga", 0.5, 0.5, 0.2222], ["Ga", 0.6667, 0.8333, 0.2222], ["Ga", 0.5, 0.0, 0.2222], ["Ga", 0.6667, 0.3333, 0.2222], ["Ga", 0.8333, 0.6667, 0.2222], ["Ga", 0.8333, 0.1667, 0.2222], ["N", 0.1667, 0.6667, 0.2359], ["N", 0.3333, 1.0, 0.2359], ["N", 0.1667, 0.1667, 0.2359], ["N", 0.3333, 0.5, 0.2359], ["N", 0.5, 0.8333, 0.2359], ["N", 0.5, 0.3333, 0.2359], ["N", 0.6667, 0.6667, 0.2359], ["N", 0.8333, 1.0, 0.2359], ["N", 0.6667, 0.1667, 0.2359], ["N", 0.8333, 0.5, 0.2359], ["N", 0.0, 0.8333, 0.2359], ["N", 1.0, 0.3333, 0.2359], ["H", 0.3333, 1.0, 0.2578], ["H", 0.1667, 0.1667, 0.2578], ["H", 0.3333, 0.5, 0.2578], ["H", 0.5, 0.8333, 0.2578], ["H", 0.6667, 0.6667, 0.2578], ["H", 0.6667, 0.1667, 0.2578], ["H", 0.8333, 0.5, 0.2578], ["H", 0.0, 0.8333, 0.2578], ["H", 1.0, 0.3333, 0.2578], ["N", 0.3223, 0.5455, 0.8342], ["N", 0.8908, 0.0001, 0.8866], ["Hf", 0.0276, 0.7493, 0.7868], ["Hf", 0.499, 0.4577, 0.7276], ["N", 0.9185, 0.3223, 0.7222], ["Hf", 0.0526, 0.5824, 0.8831], ["O", 0.4985, 0.0104, 0.9596], ["La", 0.7427, 0.0733, 0.7287], ["O", 0.8749, 0.545, 0.8003], ["O", 0.0863, 0.4304, 0.7889], ["O", 0.1752, 0.3384, 0.6369], ["La", 0.8515, 0.7925, 0.7213], ["N", 0.757, 0.0067, 0.8109], ["O", 0.8443, 0.1717, 0.6409], ["O", 0.671, 0.84, 0.6389], ["N", 0.0157, 0.503, 0.96], ["O", 0.0047, 0.5112, 0.6368], ["N", 0.4915, 0.51, 0.6419], ["N", 0.599, 0.2868, 0.8609], ["Hf", 0.5038, 0.5833, 0.8157], ["O", 0.8692, 0.5102, 0.9038], ["N", 0.22, 0.3559, 0.9589], ["N", 0.2342, 0.6193, 0.9027], ["O", 0.5242, 0.9432, 0.7574], ["O", 0.1592, 0.9185, 0.7591], ["Hf", 0.1583, 0.981, 0.6617], ["O", 0.8416, 0.7401, 0.7725], ["Hf", 0.6995, 0.5275, 0.7804], ["Hf", 0.1674, 0.9031, 0.8423], ["La", 0.4359, 0.6377, 0.8789], ["O", 0.7029, 0.6625, 0.9061], ["O", 0.0156, 0.4599, 0.8494], ["N", 0.4113, 0.0741, 0.8997], ["Hf", 0.0027, 0.653, 0.663], ["O", 0.6503, 0.3397, 0.6408], ["O", 0.1086, 0.6067, 0.6929], ["O", 0.6344, 0.1938, 0.795], ["Hf", 0.1929, 0.1796, 0.9417], ["Hf", 0.511, 0.2268, 0.8234], ["O", 0.6527, 0.8021, 0.9591], ["O", 0.2042, 0.2019, 0.8982], ["La", 0.226, 0.813, 0.7245], ["La", 0.714, 0.5481, 0.8658], ["O", 0.9991, 0.086, 0.7684], ["Hf", 0.5003, 0.735, 0.7563], ["Hf", 0.5178, 0.1844, 0.939], ["O", 0.6604, 0.6441, 0.6954], ["N", 0.1825, 0.7672, 0.8148], ["Hf", 0.1711, 0.4954, 0.9405], ["La", 0.0277, 0.2396, 0.8749], ["Hf", 0.5895, 0.1041, 0.8766], ["La", 0.3134, 0.8432, 0.9289], ["La", 0.8751, 0.3265, 0.8136], ["La", 0.2107, 0.1231, 0.78], ["Hf", 0.8592, 0.9233, 0.7901], ["Hf", 0.3297, 0.3366, 0.6614], ["Hf", 0.8696, 0.4741, 0.7256], ["O", 0.2199, 0.3663, 0.6927], ["La", 0.9544, 0.8125, 0.9239], ["N", 0.4918, 0.3527, 0.6897], ["Hf", 0.5687, 0.9812, 0.8008], ["O", 0.829, 0.671, 0.9608], ["O", 0.4278, 0.6073, 0.7209], ["N", 0.6743, 0.3581, 0.959], ["O", 0.3213, 0.3173, 0.7481], ["O", 0.5816, 0.9047, 0.8833], ["O", 0.4828, 0.0141, 0.8359], ["N", 0.0833, 0.7819, 0.8777], ["N", 0.3245, 0.1573, 0.6429], ["O", 0.7217, 0.8721, 0.7517], ["O", 0.0039, 0.6503, 0.7458], ["Hf", 0.654, 0.5085, 0.6639], ["O", 0.0039, 0.3544, 0.9114], ["O", 0.4695, 0.4495, 0.8697], ["O", 0.327, 0.6711, 0.96], ["O", 0.0328, 0.8179, 0.6905], ["O", 0.8345, 0.6497, 0.6398], ["O", 0.1473, 0.8367, 0.9567], ["O", 0.4665, 0.7594, 0.7996], ["O", 0.3037, 0.1264, 0.8362], ["O", 0.8353, 0.1968, 0.9607], ["O", 0.6041, 0.9874, 0.6883], ["La", 0.5182, 0.1567, 0.674], ["O", 0.3399, 0.153, 0.9619], ["Hf", 0.3982, 0.2488, 0.8832], ["La", 0.1672, 0.4164, 0.7412], ["N", 0.5506, 0.5907, 0.7703], ["O", 0.4808, 0.3376, 0.9199], ["N", 0.6567, 0.7244, 0.8418], ["O", 0.1479, 0.8262, 0.6383], ["N", 0.003, 0.0212, 0.9537], ["Hf", 0.7418, 0.9349, 0.8571], ["Hf", 0.8316, 0.9996, 0.6579], ["Hf", 0.8464, 0.3686, 0.9371], ["O", 0.2799, 0.6533, 0.7599], ["O", 0.7867, 0.156, 0.8576], ["O", 0.8656, 0.9923, 0.699], ["N", 0.5574, 0.4225, 0.8124], ["N", 0.0254, 0.9086, 0.8131], ["Hf", 0.2366, 0.6171, 0.8052], ["O", 0.3057, 0.0009, 0.6923], ["La", 0.4862, 0.7215, 0.6724], ["O", 0.6866, 0.1845, 0.9148], ["La", 0.6057, 0.5536, 0.9465], ["La", 0.767, 0.0037, 0.9327], ["La", 0.034, 0.3693, 0.6699], ["N", 0.001, 0.0029, 0.6422], ["N", 0.6784, 0.4408, 0.7416], ["O", 0.8296, 0.5126, 0.6864], ["O", 0.3383, 0.6898, 0.6395]]}, "structure_after_r2scan": {"lattice_angstrom": [[9.567, 5.524, 0.0], [-9.567, 5.524, 0.0], [0.0, 0.0, 46.744]], "sites_fractional": [["Ga", 0.9978, 0.4979, 0.5987], ["Ga", 0.1611, 0.8275, 0.5993], ["Ga", 0.0, 0.0001, 0.6038], ["Ga", 0.1664, 0.3322, 0.5987], ["Ga", 0.3286, 0.6646, 0.602], ["Ga", 0.3297, 0.1652, 0.6033], ["Ga", 0.4941, 0.5, 0.6026], ["Ga", 0.6666, 0.8296, 0.5997], ["Ga", 0.4984, 0.9966, 0.5927], ["Ga", 0.6615, 0.3345, 0.6021], ["Ga", 0.8316, 0.6641, 0.601], ["Ga", 0.8345, 0.166, 0.6014], ["N", 0.1652, 0.6655, 0.586], ["N", 0.3302, 0.9975, 0.5873], ["N", 0.1648, 0.1627, 0.5867], ["N", 0.332, 0.5024, 0.5862], ["N", 0.4995, 0.8301, 0.5862], ["N", 0.4946, 0.3314, 0.5874], ["N", 0.6647, 0.6628, 0.587], ["N", 0.8328, 0.9994, 0.5872], ["N", 0.6664, 0.1675, 0.5879], ["N", 0.8292, 0.4963, 0.5865], ["N", 0.9966, 0.8323, 0.587], ["N", 0.9969, 0.3304, 0.5863], ["Ga", 0.167, 0.6665, 0.5446], ["Ga", 0.3308, 0.0005, 0.5443], ["Ga", 0.1661, 0.1654, 0.5454], ["Ga", 0.3339, 0.5005, 0.545], ["Ga", 0.4998, 0.8305, 0.544], ["Ga", 0.4987, 0.3333, 0.5458], ["Ga", 0.6662, 0.6651, 0.5452], ["Ga", 0.8344, 0.0002, 0.5454], ["Ga", 0.6693, 0.1695, 0.5446], ["Ga", 0.8325, 0.4999, 0.545], ["Ga", 0.9985, 0.8336, 0.5453], ["Ga", 1.0, 0.333, 0.5446], ["N", 0.0, 0.5, 0.531], ["N", 0.1667, 0.8333, 0.531], ["N", 0.0, 0.0, 0.531], ["N", 0.1667, 0.3333, 0.531], ["N", 0.3333, 0.6667, 0.531], ["N", 0.3333, 0.1667, 0.531], ["N", 0.5, 0.5, 0.531], ["N", 0.6667, 0.8333, 0.531], ["N", 0.5, 0.0, 0.531], ["N", 0.6667, 0.3333, 0.531], ["N", 0.8333, 0.6667, 0.531], ["N", 0.8333, 0.1667, 0.531], ["Ga", 0.0, 0.5, 0.4891], ["Ga", 0.1667, 0.8333, 0.4891], ["Ga", 0.0, 0.0, 0.4891], ["Ga", 0.1667, 0.3333, 0.4891], ["Ga", 0.3333, 0.6667, 0.4891], ["Ga", 0.3333, 0.1667, 0.4891], ["Ga", 0.5, 0.5, 0.4891], ["Ga", 0.6667, 0.8333, 0.4891], ["Ga", 0.5, 0.0, 0.4891], ["Ga", 0.6667, 0.3333, 0.4891], ["Ga", 0.8333, 0.6667, 0.4891], ["Ga", 0.8333, 0.1667, 0.4891], ["N", 0.1667, 0.6667, 0.4754], ["N", 0.3333, 1.0, 0.4754], ["N", 0.1667, 0.1667, 0.4754], ["N", 0.3333, 0.5, 0.4754], ["N", 0.5, 0.8333, 0.4754], ["N", 0.5, 0.3333, 0.4754], ["N", 0.6667, 0.6667, 0.4754], ["N", 0.8333, 1.0, 0.4754], ["N", 0.6667, 0.1667, 0.4754], ["N", 0.8333, 0.5, 0.4754], ["N", 0.0, 0.8333, 0.4754], ["N", 1.0, 0.3333, 0.4754], ["Ga", 0.1667, 0.6667, 0.4336], ["Ga", 0.3333, 1.0, 0.4336], ["Ga", 0.1667, 0.1667, 0.4336], ["Ga", 0.3333, 0.5, 0.4336], ["Ga", 0.5, 0.8333, 0.4336], ["Ga", 0.5, 0.3333, 0.4336], ["Ga", 0.6667, 0.6667, 0.4336], ["Ga", 0.8333, 1.0, 0.4336], ["Ga", 0.6667, 0.1667, 0.4336], ["Ga", 0.8333, 0.5, 0.4336], ["Ga", 0.0, 0.8333, 0.4336], ["Ga", 1.0, 0.3333, 0.4336], ["N", 0.0, 0.5, 0.4199], ["N", 0.1667, 0.8333, 0.4199], ["N", 0.0, 0.0, 0.4199], ["N", 0.1667, 0.3333, 0.4199], ["N", 0.3333, 0.6667, 0.4199], ["N", 0.3333, 0.1667, 0.4199], ["N", 0.5, 0.5, 0.4199], ["N", 0.6667, 0.8333, 0.4199], ["N", 0.5, 0.0, 0.4199], ["N", 0.6667, 0.3333, 0.4199], ["N", 0.8333, 0.6667, 0.4199], ["N", 0.8333, 0.1667, 0.4199], ["Ga", 0.0, 0.5, 0.378], ["Ga", 0.1667, 0.8333, 0.378], ["Ga", 0.0, 0.0, 0.378], ["Ga", 0.1667, 0.3333, 0.378], ["Ga", 0.3333, 0.6667, 0.378], ["Ga", 0.3333, 0.1667, 0.378], ["Ga", 0.5, 0.5, 0.378], ["Ga", 0.6667, 0.8333, 0.378], ["Ga", 0.5, 0.0, 0.378], ["Ga", 0.6667, 0.3333, 0.378], ["Ga", 0.8333, 0.6667, 0.378], ["Ga", 0.8333, 0.1667, 0.378], ["N", 0.1667, 0.6667, 0.3643], ["N", 0.3333, 1.0, 0.3643], ["N", 0.1667, 0.1667, 0.3643], ["N", 0.3333, 0.5, 0.3643], ["N", 0.5, 0.8333, 0.3643], ["N", 0.5, 0.3333, 0.3643], ["N", 0.6667, 0.6667, 0.3643], ["N", 0.8333, 1.0, 0.3643], ["N", 0.6667, 0.1667, 0.3643], ["N", 0.8333, 0.5, 0.3643], ["N", 0.0, 0.8333, 0.3643], ["N", 1.0, 0.3333, 0.3643], ["H", 0.3333, 1.0, 0.3425], ["H", 0.1667, 0.1667, 0.3425], ["H", 0.3333, 0.5, 0.3425], ["H", 0.5, 0.8333, 0.3425], ["H", 0.6667, 0.6667, 0.3425], ["H", 0.6667, 0.1667, 0.3425], ["H", 0.8333, 0.5, 0.3425], ["H", 0.0, 0.8333, 0.3425], ["H", 1.0, 0.3333, 0.3425], ["Ga", 0.0062, 0.5038, 0.9986], ["Ga", 0.1656, 0.8357, 0.9967], ["Ga", 0.0016, 0.0038, 0.9948], ["Ga", 0.1731, 0.3359, 0.9993], ["Ga", 0.3353, 0.6722, 0.9987], ["Ga", 0.3343, 0.1628, 0.0027], ["Ga", 0.4969, 0.4989, 0.0103], ["Ga", 0.6665, 0.8314, 0.9975], ["Ga", 0.5025, 0.0021, 0.9996], ["Ga", 0.6766, 0.3404, 0.9981], ["Ga", 0.8433, 0.6704, 0.9994], ["Ga", 0.8368, 0.1745, 0.0003], ["N", 0.1699, 0.6727, 0.013], ["N", 0.3335, 0.996, 0.0139], ["N", 0.168, 0.1669, 0.0134], ["N", 0.3338, 0.5064, 0.015], ["N", 0.5034, 0.8352, 0.0128], ["N", 0.5036, 0.3335, 0.0141], ["N", 0.6698, 0.6662, 0.0133], ["N", 0.8338, 0.0012, 0.0116], ["N", 0.667, 0.1706, 0.0138], ["N", 0.8396, 0.5037, 0.0138], ["N", 0.0033, 0.8403, 0.0125], ["N", 0.007, 0.3368, 0.0139], ["Ga", 0.1665, 0.6679, 0.0545], ["Ga", 0.3326, 0.9974, 0.0553], ["Ga", 0.1651, 0.1659, 0.055], ["Ga", 0.3299, 0.5008, 0.0567], ["Ga", 0.5005, 0.8336, 0.0547], ["Ga", 0.5011, 0.3307, 0.0565], ["Ga", 0.6706, 0.6701, 0.056], ["Ga", 0.8344, 0.0006, 0.054], ["Ga", 0.6666, 0.1669, 0.0551], ["Ga", 0.8346, 0.5004, 0.0551], ["Ga", 0.0019, 0.8357, 0.0543], ["Ga", 0.0007, 0.3341, 0.0551], ["N", 0.0, 0.5, 0.0693], ["N", 0.1667, 0.8333, 0.0693], ["N", 0.0, 0.0, 0.0693], ["N", 0.1667, 0.3333, 0.0693], ["N", 0.3333, 0.6667, 0.0693], ["N", 0.3333, 0.1667, 0.0693], ["N", 0.5, 0.5, 0.0693], ["N", 0.6667, 0.8333, 0.0693], ["N", 0.5, 0.0, 0.0693], ["N", 0.6667, 0.3333, 0.0693], ["N", 0.8333, 0.6667, 0.0693], ["N", 0.8333, 0.1667, 0.0693], ["Ga", 0.0, 0.5, 0.1111], ["Ga", 0.1667, 0.8333, 0.1111], ["Ga", 0.0, 0.0, 0.1111], ["Ga", 0.1667, 0.3333, 0.1111], ["Ga", 0.3333, 0.6667, 0.1111], ["Ga", 0.3333, 0.1667, 0.1111], ["Ga", 0.5, 0.5, 0.1111], ["Ga", 0.6667, 0.8333, 0.1111], ["Ga", 0.5, 0.0, 0.1111], ["Ga", 0.6667, 0.3333, 0.1111], ["Ga", 0.8333, 0.6667, 0.1111], ["Ga", 0.8333, 0.1667, 0.1111], ["N", 0.1667, 0.6667, 0.1248], ["N", 0.3333, 1.0, 0.1248], ["N", 0.1667, 0.1667, 0.1248], ["N", 0.3333, 0.5, 0.1248], ["N", 0.5, 0.8333, 0.1248], ["N", 0.5, 0.3333, 0.1248], ["N", 0.6667, 0.6667, 0.1248], ["N", 0.8333, 1.0, 0.1248], ["N", 0.6667, 0.1667, 0.1248], ["N", 0.8333, 0.5, 0.1248], ["N", 0.0, 0.8333, 0.1248], ["N", 1.0, 0.3333, 0.1248], ["Ga", 0.1667, 0.6667, 0.1667], ["Ga", 0.3333, 1.0, 0.1667], ["Ga", 0.1667, 0.1667, 0.1667], ["Ga", 0.3333, 0.5, 0.1667], ["Ga", 0.5, 0.8333, 0.1667], ["Ga", 0.5, 0.3333, 0.1667], ["Ga", 0.6667, 0.6667, 0.1667], ["Ga", 0.8333, 1.0, 0.1667], ["Ga", 0.6667, 0.1667, 0.1667], ["Ga", 0.8333, 0.5, 0.1667], ["Ga", 0.0, 0.8333, 0.1667], ["Ga", 1.0, 0.3333, 0.1667], ["N", 0.0, 0.5, 0.1804], ["N", 0.1667, 0.8333, 0.1804], ["N", 0.0, 0.0, 0.1804], ["N", 0.1667, 0.3333, 0.1804], ["N", 0.3333, 0.6667, 0.1804], ["N", 0.3333, 0.1667, 0.1804], ["N", 0.5, 0.5, 0.1804], ["N", 0.6667, 0.8333, 0.1804], ["N", 0.5, 0.0, 0.1804], ["N", 0.6667, 0.3333, 0.1804], ["N", 0.8333, 0.6667, 0.1804], ["N", 0.8333, 0.1667, 0.1804], ["Ga", 0.0, 0.5, 0.2222], ["Ga", 0.1667, 0.8333, 0.2222], ["Ga", 0.0, 0.0, 0.2222], ["Ga", 0.1667, 0.3333, 0.2222], ["Ga", 0.3333, 0.6667, 0.2222], ["Ga", 0.3333, 0.1667, 0.2222], ["Ga", 0.5, 0.5, 0.2222], ["Ga", 0.6667, 0.8333, 0.2222], ["Ga", 0.5, 0.0, 0.2222], ["Ga", 0.6667, 0.3333, 0.2222], ["Ga", 0.8333, 0.6667, 0.2222], ["Ga", 0.8333, 0.1667, 0.2222], ["N", 0.1667, 0.6667, 0.2359], ["N", 0.3333, 1.0, 0.2359], ["N", 0.1667, 0.1667, 0.2359], ["N", 0.3333, 0.5, 0.2359], ["N", 0.5, 0.8333, 0.2359], ["N", 0.5, 0.3333, 0.2359], ["N", 0.6667, 0.6667, 0.2359], ["N", 0.8333, 1.0, 0.2359], ["N", 0.6667, 0.1667, 0.2359], ["N", 0.8333, 0.5, 0.2359], ["N", 0.0, 0.8333, 0.2359], ["N", 1.0, 0.3333, 0.2359], ["H", 0.3333, 1.0, 0.2578], ["H", 0.1667, 0.1667, 0.2578], ["H", 0.3333, 0.5, 0.2578], ["H", 0.5, 0.8333, 0.2578], ["H", 0.6667, 0.6667, 0.2578], ["H", 0.6667, 0.1667, 0.2578], ["H", 0.8333, 0.5, 0.2578], ["H", 0.0, 0.8333, 0.2578], ["H", 1.0, 0.3333, 0.2578], ["N", 0.3298, 0.5279, 0.8373], ["N", 0.8922, 0.9902, 0.8869], ["Hf", 0.0286, 0.7286, 0.7923], ["Hf", 0.4934, 0.4405, 0.7294], ["N", 0.9097, 0.3025, 0.7243], ["Hf", 0.0771, 0.5973, 0.8749], ["O", 0.4936, 0.0066, 0.9598], ["La", 0.7406, 0.0524, 0.7314], ["O", 0.8679, 0.5207, 0.8043], ["O", 0.0783, 0.3706, 0.7914], ["O", 0.1744, 0.3355, 0.6374], ["La", 0.8465, 0.7806, 0.7247], ["N", 0.7463, 0.9969, 0.8107], ["O", 0.8397, 0.1618, 0.6417], ["O", 0.6694, 0.8294, 0.6394], ["N", 0.0169, 0.498, 0.9588], ["O", 0.0069, 0.5055, 0.6378], ["N", 0.4867, 0.5016, 0.6432], ["N", 0.6007, 0.2724, 0.8597], ["Hf", 0.5113, 0.5767, 0.8159], ["O", 0.8961, 0.4991, 0.8968], ["N", 0.2294, 0.3588, 0.9601], ["N", 0.227, 0.6001, 0.9002], ["O", 0.5061, 0.9149, 0.7574], ["O", 0.1768, 0.8943, 0.7657], ["Hf", 0.1479, 0.9682, 0.6638], ["O", 0.8435, 0.7207, 0.7758], ["Hf", 0.7019, 0.5094, 0.781], ["Hf", 0.1974, 0.9014, 0.8448], ["La", 0.4394, 0.6263, 0.8804], ["O", 0.7224, 0.6569, 0.9044], ["O", 0.0392, 0.4428, 0.8447], ["N", 0.4144, 0.0713, 0.9], ["Hf", 0.9941, 0.6404, 0.6644], ["O", 0.6436, 0.329, 0.6413], ["O", 0.0888, 0.5835, 0.6957], ["O", 0.6199, 0.1694, 0.7951], ["Hf", 0.2052, 0.1868, 0.9414], ["Hf", 0.5056, 0.2161, 0.8228], ["O", 0.6603, 0.8053, 0.9585], ["O", 0.2086, 0.2022, 0.8978], ["La", 0.2198, 0.7921, 0.7277], ["La", 0.7249, 0.5359, 0.8625], ["O", 0.9806, 0.0389, 0.7692], ["Hf", 0.4855, 0.7092, 0.7583], ["Hf", 0.5177, 0.1802, 0.939], ["O", 0.6571, 0.633, 0.6969], ["N", 0.1593, 0.7184, 0.8247], ["Hf", 0.1695, 0.4854, 0.9394], ["La", 0.0351, 0.2366, 0.8749], ["Hf", 0.5871, 0.0937, 0.8773], ["La", 0.3096, 0.8343, 0.9274], ["La", 0.8591, 0.2848, 0.8138], ["La", 0.1953, 0.0993, 0.7822], ["Hf", 0.8422, 0.8893, 0.7947], ["Hf", 0.3232, 0.3238, 0.6622], ["Hf", 0.8712, 0.462, 0.7257], ["O", 0.2062, 0.3407, 0.6934], ["La", 0.9644, 0.8197, 0.9218], ["N", 0.4858, 0.3408, 0.6902], ["Hf", 0.5496, 0.956, 0.801], ["O", 0.8388, 0.6752, 0.9602], ["O", 0.4135, 0.5863, 0.7223], ["N", 0.6815, 0.3584, 0.9575], ["O", 0.3168, 0.2972, 0.7494], ["O", 0.5784, 0.8916, 0.8827], ["O", 0.4463, 0.9873, 0.8351], ["N", 0.1201, 0.8016, 0.8823], ["N", 0.3164, 0.144, 0.6442], ["O", 0.7091, 0.8471, 0.7549], ["O", 0.9984, 0.6309, 0.7493], ["Hf", 0.6499, 0.4983, 0.6652], ["O", 0.0023, 0.3141, 0.9159], ["O", 0.4889, 0.4498, 0.8714], ["O", 0.3254, 0.6634, 0.9591], ["O", 0.0277, 0.8034, 0.6925], ["O", 0.8292, 0.6386, 0.6405], ["O", 0.1556, 0.8374, 0.9569], ["O", 0.4649, 0.7401, 0.8015], ["O", 0.3053, 0.132, 0.8389], ["O", 0.8292, 0.1968, 0.9617], ["O", 0.6252, 0.9743, 0.6867], ["La", 0.5112, 0.1463, 0.6753], ["O", 0.3432, 0.1524, 0.9632], ["Hf", 0.3994, 0.2441, 0.8826], ["La", 0.159, 0.3928, 0.7429], ["N", 0.5491, 0.5713, 0.7705], ["O", 0.4674, 0.3257, 0.9215], ["N", 0.6825, 0.7276, 0.8373], ["O", 0.138, 0.8174, 0.6394], ["N", 0.0154, 0.0282, 0.9539], ["Hf", 0.744, 0.929, 0.8577], ["Hf", 0.8161, 0.9886, 0.6611], ["Hf", 0.8506, 0.365, 0.9346], ["O", 0.2619, 0.6178, 0.7652], ["O", 0.7855, 0.1437, 0.8582], ["O", 0.8694, 0.9811, 0.7016], ["N", 0.5615, 0.4147, 0.8137], ["N", 0.0352, 0.894, 0.816], ["Hf", 0.2049, 0.5592, 0.8113], ["O", 0.3019, 0.9843, 0.6939], ["La", 0.4831, 0.7058, 0.6731], ["O", 0.6879, 0.1792, 0.9142], ["La", 0.6181, 0.5545, 0.9443], ["La", 0.785, 0.0131, 0.9332], ["La", 0.026, 0.3541, 0.6709], ["N", 0.9921, 0.9941, 0.6445], ["N", 0.6771, 0.424, 0.7419], ["O", 0.821, 0.4951, 0.6865], ["O", 0.3411, 0.6942, 0.6401]]}, "definitions": "The barrier for holes is the channel's valence edge less the insulator's, and that for electrons is the insulator's conduction edge less the channel's. By our own rule, the glass's valence edge passes over one filled level for every 20 anions, which in oxides usually puts it 0.2 to 0.7 eV under the highest, and with nitrogen can put it further. Its conduction edge passes over up to as many empty levels that are spread over fewer than ten atoms.", "run_times": ["r²SCAN and HSE06 on the channel's crystal (4 atoms): 11 s on 16 vCPUs (Intel Xeon).", "melt, quench and vibrations of the glass with PET-MAD, 6 runs (98 atoms): 682 to 764 s each on 4 vCPUs (Intel Xeon).", "r²SCAN relaxation of the glass in the DFT code, 6 runs (98 atoms): 229 to 526 s each on 16 vCPUs (Intel Xeon).", "levels of the glass in the DFT code, once with HSE06 and twice with dielectric-dependent PBE0, 6 runs (98 atoms): 646 to 1,041 s each on 16 vCPUs (Intel Xeon).", "melt and quench of the insulator on the channel with PET-MAD, 10 runs (278 atoms): 1,190 to 1,556 s each on 16 vCPUs (AMD EPYC).", "r²SCAN relaxation of the stack in the DFT code, 10 runs (368 atoms): 629 to 1,324 s each on 16 vCPUs (AMD EPYC, Intel Xeon)."]}